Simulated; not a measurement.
{"formula": "ScWB4", "space_group": "Immm", "property": "orbital make-up of the electronic states", "method": {"name": "r²SCAN, with Löwdin's projections of the states", "program": "our DFT code", "known_error": "In our tests on 61 crystals, our DFT code and VASP agreed within 0.05 eV on a centre and 1 point on a share nine times in ten, but another choice of orbitals often changes a share by 10 to 60% of itself, and typically moves a centre by 0.1 eV, or by 0.3 for an early metal's d and 0.7 for a metal's p."}, "notes": ["Our DFT code projects the states on free atoms' orbitals, made orthogonal by Löwdin's method, and our own script averages over energy, so counts and shares are approximate.", "A shell's centre is the mean energy of the middle 80% of its filled states, over all its element's atoms, and its marks are the means around their 10% and 90% points. Its count includes its share of the bonds, so a formally empty shell has one too.", "Energies are from the Fermi level, and states are counted down to −17 eV. A shell may have gaps between its marks, so its centre is a mean and needn't be a level. Weight in a distant band can pull a mark far out, and the centre too.", "Densities of states are of both spins, and are converged to about 5%, except beside narrow peaks and in dips. Those at the Fermi level are averaged over about 0.1 eV, so beside a steep edge they take in its tail.", "The rest of the states lies in shells that aren't named, such as most elements' outer s, or in no orbital, as between the atoms. Most metals' empty p shells aren't projected on, so their neighbours' counts and shares take in part of that weight.", "The d shell of Sc is wide enough to take in part of the neighbours' states, so its weight in the filled states and at the Fermi level can be too high.", "These states are calculated without spin–orbit coupling, which would split W 5d."], "values": {"filled_shells": {"Sc 3d": {"electrons_per_atom": 2.0, "centre_eV": -4.19, "lower_mark_eV": -10.0, "upper_mark_eV": -1.1}, "W 5d": {"electrons_per_atom": 4.8, "centre_eV": -4.25, "lower_mark_eV": -9.1, "upper_mark_eV": -0.8}, "B 2p": {"electrons_per_atom": 2.5, "centre_eV": -5.82, "lower_mark_eV": -10.6, "upper_mark_eV": -2.8}}, "states_at_the_fermi_level_per_eV_per_atom": 0.27, "mean_states_per_eV_per_atom_in_ranges_from_the_fermi_level": {"−1.5 to 0 eV": 0.16, "−0.3 to 0 eV": 0.24, "0 to 0.3 eV": 0.29, "0 to 1.5 eV": 0.25}, "shares_at_the_fermi_level_percent": {"W 5d": 58, "B 2p": 25, "Sc 3d": 14, "the rest": 4}, "states_at_the_fermi_level_per_eV_per_atom_of_its_element": {"Sc 3d": 0.23, "W 5d": 0.95, "B 2p": 0.1}}, "structure": {"cell": {"a": 3.08, "b": 5.298, "c": 6.658}, "sites": [["Sc", "2a", 0, 0, 0], ["W", "2c", 0.5, 0.5, 0], ["B", "8l", 0, 0.3357, 0.2516]], "relaxed_in": "r²SCAN", "starting_structure": "a calculated one, made by putting other elements into a structure from the Materials Project or the Crystallography Open Database and relaxing it with the learned potential PET-OMat"}, "ground_state": {"method": "r²SCAN", "program": "our DFT code", "energy_above_hull_meV_per_atom": 58, "magnetic_order": "none"}, "notes_on_the_results": {"notes": ["Within 1.5 eV of the Fermi level the density of states, per eV and atom and averaged over about 0.1 eV, is highest (0.29) at +0.15 eV. Within 1.5 eV of the Fermi level it is lowest (0.094) at −1.10 eV."]}, "run_times": {"this_property": ["Our DFT code, r²SCAN single point with density of states (6 atoms, 13×13×13 k-mesh, 25×25×25 k-mesh for the density of states): 19 s on 16 vCPUs (AMD EPYC)."]}}